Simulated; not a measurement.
{"step": "CH2C(O)CHCC* → CHC(O)CHCC* + H*", "face": "Rh(100)", "about": "Part of a network of reactions for the thermal atomic layer deposition of Rh on itself. The slab was cut from the crystal at rev-vdW-DF2's lattice (a = 3.811 Å), and is 7.6 Å thick, with its lowest 60% of atoms held. In rev-vdW-DF2 its surface energy is 14% above that of the lowest face that was tried, (111). In rev-vdW-DF2's tests of this slab with Cl, CO and an adatom, a finer k-mesh than the energies' moved an energy of adsorption by up to 0.01 eV (0.6%), a wider cell (where the site was the same) by 0.007 eV (0.4%), and more held layers by 0.02 eV (1.1%), where the percentages are of those energies' mean size.", "method": "Plane-wave PAW DFT in our DFT code. rev-vdW-DF2 made the structures and vibrations, from starts that learned potentials proposed, and r²SCAN+rVV10, optB88-vdW and RPBE are single points on those structures. optB88-vdW is close kin to rev-vdW-DF2, so their agreement shows little, and RPBE has no dispersion, so it binds large fragments too weakly. A star marks what is adsorbed. Each fragment is alone in its cell on a clean face, where a film that grows is crowded and rough. Energies are electronic, with no zero-point energy unless they say so. The slab is Rh80, with its lowest 48 atoms held, in a cell of 1.16 nm² by 25 Å, with a dipole correction. Its k-mesh is 2×2 shifted for structures and 3×3 for energies, which are extrapolated from a Gaussian smearing of 0.2 eV. Each energy had a search for lower electronic states. rev-vdW-DF2's also tested for a magnet, and the other methods have spin only where it found one. Wavenumbers are with the slab held still, so by the reduced mass the stretch of a bond to one of its atoms is too low, by up to about half where that atom is much the lighter. Reactants and products are each at their lowest found, and apart, from runs that aren't among those timed here. Atoms count as bonded within 1.22 times the sum of their covalent radii plus 0.1 Å, and hollows of different stacking aren't told apart.", "search": "The learned potential PET-MAD began 18 scans and 40 guesses with the bonds half made, and refined the lowest, which it also tried at 24 other places. Another learned potential climbed from 32 copies of the lowest tops. DFT tried 4 of the lowest paths, and a lower one may exist. Moves between sites and conformers are taken to be faster than the step. One calculator jumped between all these structures, which is the likely cause of any warning on its trajectory's energy.", "known_errors": ["Against 15 barriers of small molecules on Ru, Rh, Ir and NiAl, derived from measurements (three are those of functionals that match molecular beams, one of them RPBE), the mean absolute error was 0.41 eV (46% of the mean size) in rev-vdW-DF2, 0.50 (55%) in r²SCAN+rVV10, 0.35 (39%) in optB88-vdW and 0.16 (18%) in RPBE. On average rev-vdW-DF2 put the 7 from the gas 0.56 eV (77%) too low, the 5 splittings on the surface 0.29 eV (31%) too low and the 3 recombinations 0.28 eV (22%) too high. In rev-vdW-DF2, 29 differences between them of over 0.2 eV (0.87 on average) were 58% off, and 86% had the right sign. So rev-vdW-DF2 missed our pass mark (0.2 eV and 25%, with differences under 50% off and 85% right in sign). RPBE met it. Trends between faces are barely tested. No measured case had a halogen, a precursor or a large ligand, or was on Mo or a silicide.", "A random 162 steps were searched again on PET-MAD alone, about three times as hard and from another seed. In rev-vdW-DF2 its top was over 0.1 eV lower (about 14% of a typical barrier) in 24, and that much higher in 11. Only 10 of the lower ones were converged saddles that lead to the products, and those were at most 0.5 eV lower.", "As a test of the program alone, VASP made r²SCAN+rVV10 single points on the same structures for 1099 steps of smaller fragments without spin. Its barriers differed from our DFT code's by a mean 0.004 eV (0.6% of their mean size), and by at most 0.03."], "outcome": "The top is a saddle that was converged on DFT's forces, with a negative curvature along its mode. DFT relaxations from its two sides gave the structures before and after it. Those could stop at 0.05 eV/Å, so either may be a shelf and no true minimum.", "top_above_the_reactants_eV": {"rev-vdW-DF2": 0.93, "r²SCAN+rVV10": 0.99, "optB88-vdW": 0.99, "RPBE": 0.78, "range": "0.21 eV, 23% of their mean size (0.06 eV without RPBE)"}, "reaction_energy_eV": {"rev-vdW-DF2": 0.37, "r²SCAN+rVV10": 0.33, "optB88-vdW": 0.43, "RPBE": 0.44, "range": "0.11 eV, 28% of their mean size (0.10 eV without RPBE)", "signs": "agree"}, "rates": {"about": "By transition-state theory, at kT/h over the highest in free energy of the top and the two sides, with no tunnelling, diffusion or count of equivalent paths. Where two fragments meet, a constant is per site, and is to be multiplied by both coverages. The adsorbate's atoms vibrate harmonically on a rigid slab, with imaginary modes and those under 50 cm⁻¹ raised to that, which understates the entropy of what is loosely bound.", "°C": [200, 300, 400], "forward": {"rev-vdW-DF2_zero_point_change_to_the_top_eV": -0.16, "rev-vdW-DF2_prefactor_over_the_top_at_300_°C_per_s": "1.9e+13", "log10_rate_constant_per_s": {"rev-vdW-DF2": [5.0, 6.5, 7.6], "r²SCAN+rVV10": [4.3, 6.0, 7.1], "optB88-vdW": [4.4, 6.0, 7.2], "RPBE": [6.6, 7.8, 8.7], "range": [2.3, 1.8, 1.6], "range_without_RPBE": [0.7, 0.5, 0.5]}}, "backward": {"rev-vdW-DF2_zero_point_change_to_the_top_eV": -0.01, "rev-vdW-DF2_prefactor_over_the_top_at_300_°C_per_s": "2.6e+13", "log10_rate_constant_per_s": {"rev-vdW-DF2": [7.6, 8.6, 9.4], "r²SCAN+rVV10": [6.4, 7.7, 8.6], "optB88-vdW": [7.5, 8.6, 9.3], "RPBE": [9.8, 10.5, 11.0], "range": [3.4, 2.8, 2.4], "range_without_RPBE": [1.2, 0.9, 0.8]}}}, "in_rev-vdW-DF2": {"apart": {"CH2C(O)CHCC*": "C to 4 Rh; C to 2 Rh; C to 1 Rh (×3); O to 1 Rh", "CHC(O)CHCC*": "C to 2 Rh (×3); C to 1 Rh (×2); O to 1 Rh", "H*": "H to 2 Rh"}, "along_the_path": {"before": {"eV_against_the_top_on_the_structures_mesh": -0.34, "parting_C6–H8_Å": 1.15, "bonded": "C to 4 Rh; C to 2 Rh (×2); C to 1 Rh; H to 1 Rh"}, "top": {"eV_against_the_top_on_the_structures_mesh": 0.0, "parting_C6–H8_Å": 1.57, "bonded": "C to 3 Rh; C to 2 Rh (×2); C to 1 Rh; H to 1 Rh"}, "after": {"eV_against_the_top_on_the_structures_mesh": -0.44, "parting_C6–H8_Å": 2.79, "bonded": "C to 4 Rh; C to 2 Rh (×2); C to 1 Rh; H to 2 Rh"}}, "at_the_top": {"bonds_to_the_slab_Å": {"C1–Rh(s)": [1.94, 1.97, 2.41], "C2–Rh(s)": [2.02, 2.12], "C3–Rh(s)": [2.2], "C6–Rh(s)": [2.08, 2.1], "H8–Rh(s)": [1.68]}, "own_bonds_Å": {"C1–C2": 1.39, "C2–C3": 1.41, "C3–H4": 1.1, "C3–C5": 1.49, "C5–C6": 1.5, "C6–H7": 1.1, "C5–O9": 1.23}, "bader_charge_e": -0.76, "bader_charges_e": {"C1": -0.27, "C2": -0.23, "C3": -0.06, "H4": 0.09, "C5": 0.96, "C6": -0.27, "H7": 0.07, "H8": 0.01, "O9": -1.06}, "work_function_eV": {"clean": 5.37, "with_it": 5.72}, "d_band_centre_of_the_bonded_atoms_when_clean_eV": -1.69, "largest_move_of_a_slab_atom_Å": 0.19, "wavenumbers_cm-1": "902i 71 126 219 274 281 313 382 425 470 492 545 561 624 681 819 845 867 1051 1096 1182 1247 1437 1587 1641 2957 3042", "structure_Å": "C1 0.00 0.00 1.08; C2 -1.30 -0.04 1.55; C3 -2.07 -1.00 2.25; H4 -1.55 -1.68 2.93; C5 -3.51 -0.83 2.58; C6 -4.43 -0.08 1.67; H7 -5.37 0.13 2.21; H8 -3.45 1.13 1.43; O9 -3.98 -1.37 3.58; Rh(s) -1.76 1.35 0.14; Rh(s) 0.99 1.34 0.09; Rh(s) 0.97 -1.41 0.09; Rh(s) -1.80 -1.53 0.13; Rh(s) -4.46 1.32 0.10; Rh(s) -4.49 -1.41 0.07"}}, "run_times": ["a search for a fragment's poses with the learned potential PET-MAD (89 atoms): 650 s on 16 vCPUs (AMD EPYC).", "a search for a step's saddles with the learned potential PET-MAD (89 atoms): 693 s on 16 vCPUs (Intel Xeon).", "rev-vdW-DF2 search for a saddle and its ends in our DFT code, with the learned potential PET-MAD choosing the steps, 2 runs (89 atoms): 670 to 958 s each on 16 vCPUs (AMD EPYC).", "rev-vdW-DF2 relaxation of a slab in our DFT code (80 atoms): 67 s on 16 vCPUs (Intel Xeon).", "rev-vdW-DF2 single point on a slab in our DFT code, with a search for lower electronic states, 3 runs (80 to 89 atoms): 36 to 509 s each on 16 vCPUs (AMD EPYC).", "r²SCAN+rVV10 single point on a slab in our DFT code, with a search for lower electronic states, 2 runs (80 to 89 atoms): 157 to 353 s each on 16 vCPUs (AMD EPYC, Intel Xeon).", "optB88-vdW single point on a slab in our DFT code, with a search for lower electronic states, 2 runs (80 to 89 atoms): 79 to 129 s each on 16 vCPUs (AMD EPYC, Intel Xeon).", "RPBE single point on a slab in our DFT code, with a search for lower electronic states, 2 runs (80 to 89 atoms): 121 to 153 s each on 16 vCPUs (Intel Xeon).", "searches for saddles and their ends with a learned potential, and not DFT (89 atoms): 22 s on one shared H100.", "rev-vdW-DF2 force constants of an adsorbate by finite differences in our DFT code, 2 runs (89 atoms): 452 to 1,042 s each on 16 vCPUs (AMD EPYC, Intel Xeon)."]}